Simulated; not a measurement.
{"formula": "NbCrB4", "space_group": "P6/mmm", "property": "Bader charges", "method": {"name": "r²SCAN, with Bader's analysis of the density", "program": "our DFT code", "known_error": "In our tests on over 100 crystals, our DFT code's and VASP's mean charges of an element differed by 0.01 e in the median, and by about 0.3 e at most, in perchlorates, where our DFT code's match a calculation with all the electrons."}, "notes": ["A Bader charge is not an oxidation state: in a salt it's usually smaller, and in an alloy it also counts how the atoms share the space.", "Our own script averages the atoms' charges, and gives any maximum of the density on a bond between two like atoms of a non-metal or metalloid to those atoms.", "Electrons between the atoms, as in an electride, count as an atom's unless the density has a maximum there.", "The remaining notes are on the crystal's structure and ground state.", "r²SCAN can give a metal moments that are too large, or that the real one lacks, and can choose the wrong order."], "structure": {"cell": {"a": 3.044, "c": 6.449}, "sites": [["Nb", "1a", 0, 0, 0], ["Cr", "1b", 0, 0, 0.5], ["B", "4h", "1/3", "2/3", 0.264]], "relaxed_in": "r²SCAN", "starting_structure": "a calculated one from the Open Quantum Materials Database"}, "values": {"mean_charges_e": {"Nb": 1.43, "Cr": 1.12, "B": -0.64}, "mean_basin_volumes_Å3": {"Nb": 11.3, "Cr": 8.5, "B": 8.0}}, "ground_state": {"method": "r²SCAN", "program": "our DFT code", "energy_above_hull_meV_per_atom": 0, "magnetic_order": "antiferromagnetic"}, "run_times": {"this_property": ["Our DFT code, r²SCAN single point with Bader charges (12 atoms, 1,024 k-points, spin-polarised): 13 s on 16 vCPUs (AMD EPYC)."]}}